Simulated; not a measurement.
{"formula": "Ca2Ru3O8", "space_group": "C2/m", "property": "electric field gradients and quadrupole couplings", "method": {"name": "r²SCAN", "program": "dft", "known_error": "In our tests on 74 crystals, none a known magnet or with a U, 83 quadrupole couplings lay typically 10% from the measured ones, but small ones can be far off, and in four salts with nearly degenerate d orbitals Fe's Mössbauer splittings were mostly 1.6 to 3 times too large."}, "notes": ["The gradients are for atoms at rest. Vzz is the tensor's principal value of largest size. A coupling is the size of eQVzz/h, for the isotope's tabulated quadrupole moment Q (Stone, IAEA, INDC(NDS)-0833, 2021). A site's number counts its element's sites in the structure's order.", "The gradients are those of the magnetic state, whose order, uneven filling of the orbitals or slight distortion can give a site a gradient or an asymmetry that the structure's symmetry forbids. Where it makes a site's atoms differ, the largest is given. An NQR line leaves out the hyperfine field of that order, which would split it.", "The remaining notes are on the crystal's structure and ground state.", "r²SCAN can choose the wrong magnetic order, or give one to a crystal that really has none."], "caution": "The crystal's structure or ground state is in some doubt; see the notes after the results.", "values": {"sites": {"Ca": {"Vzz_1e21_V_per_m2": -2.39, "asymmetry": 0.32, "isotope": "43Ca", "quadrupole_coupling_size_MHz": 2.36, "highest_NQR_line_MHz": 0.501}, "Ru1": {"Vzz_1e21_V_per_m2": 13.9, "asymmetry": 0.05, "isotope": "101Ru", "quadrupole_coupling_size_MHz": 154, "highest_NQR_line_MHz": 46.3}, "Ru2": {"Vzz_1e21_V_per_m2": 13.3, "asymmetry": 0.11, "isotope": "101Ru", "quadrupole_coupling_size_MHz": 148, "highest_NQR_line_MHz": 44.2}, "O1": {"Vzz_1e21_V_per_m2": -2.68, "asymmetry": 0.47, "Vzz_axis": "along a", "isotope": "17O", "quadrupole_coupling_size_MHz": 1.66, "highest_NQR_line_MHz": 0.479}, "O2": {"Vzz_1e21_V_per_m2": 4.67, "asymmetry": 0.02, "Vzz_axis": "along b", "isotope": "17O", "quadrupole_coupling_size_MHz": 2.89, "highest_NQR_line_MHz": 0.868}, "O3": {"Vzz_1e21_V_per_m2": -5.81, "asymmetry": 0.59, "isotope": "17O", "quadrupole_coupling_size_MHz": 3.59, "highest_NQR_line_MHz": 1.02}}}, "structure": {"cell": {"a": 11.111, "b": 6.291, "c": 5.068, "beta": 110.21}, "sites": [["Ca", "4i", 0.2776, 0, 0.8402], ["Ru", "2a", 0, 0, 0], ["Ru", "4h", 0, 0.258, 0.5], ["O", "4i", 0.0982, 0, 0.4168], ["O", "4i", 0.4014, 0, 0.5588], ["O", "8j", 0.1086, 0.2183, 0.9]], "relaxed_in": "r²SCAN", "starting_structure": "a calculated one from the Open Quantum Materials Database"}, "ground_state": {"method": "r²SCAN", "program": "dft", "energy_above_hull_meV_per_atom": 35, "magnetic_order": "antiferromagnetic"}, "notes_on_the_results": {"notes": ["By Löwdin's projections, O1's p orbital along the axis of Vzz holds 1.68 electrons, and the two across it 1.63 each on average; O2's p orbital along the axis of Vzz holds 1.55 electrons, and the two across it 1.67 each on average; O3's p orbital along the axis of Vzz holds 1.74 electrons, and the two across it 1.60 each on average. These counts move charge from anions to cations, so they compare only between sites with like neighbours, and to about 0.03 electron. In our tests an imbalance of under 0.2 electron followed the gradient poorly.", "The remaining notes are on the crystal's structure and ground state.", "The crystal's relaxation began in space group P1 with 13 atoms in the primitive cell, and ended within 0.03 Å of the higher symmetry of space group C2/m.", "Without a U, the gap in r²SCAN of a compound with moments on an open d shell can be several times too narrow.", "The ground state leaves out spin–orbit coupling, which is strong on Ru, and can change or remove the moments, and with them the order and any gap."]}, "run_times": {"this_property": ["r²SCAN single point with electric field gradients (26 atoms, 140 k-points, spin-polarised): 40 s on 16 vCPUs (AMD EPYC).", "r²SCAN single point (26 atoms, 140 k-points, spin-polarised): 29 s on 16 vCPUs (AMD EPYC).", "Together these used 18 vCPU-minutes."]}}